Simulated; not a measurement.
{"formula": "NiPt2", "space_group": "Cmcm", "property": "magnetic moments under pressure", "method": {"name": "r²SCAN, from cells of slightly less and more volume with the shape and atoms relaxed, at 0 K", "program": "dft", "known_error": "In our tests of r²SCAN on three strongly magnetic metals, the net moment's fall with pressure was within 12% of the measured one in two of them, but three times too small in YFe₂, and in 29 crystals whose d ln m/d ln V was 1 or more, another meta-GGA found no magnetic order in half, and typically differed by a factor of two in the rest."}, "notes": ["The values leave out spin–orbit coupling.", "The remaining notes are on the crystal's structure and ground state.", "r²SCAN can give a metal moments that are too large, or that the real one lacks, and can choose the wrong order."], "caution": "Some of these results are doubtful; see the notes after them.", "values": {"log_moment_slope_with_log_volume": 0.81, "hydrostatic_bulk_modulus_GPa": 241}, "structure": {"cell": {"a": 3.718, "b": 11.616, "c": 3.877}, "sites": [["Ni", "4c", 0, 0.0816, 0.25], ["Pt", "4c", 0, 0.4218, 0.25], ["Pt", "4c", 0, 0.7432, 0.25]], "relaxed_in": "r²SCAN", "starting_structure": "a calculated one from the Alexandria database"}, "ground_state": {"method": "r²SCAN", "program": "dft", "energy_above_hull_meV_per_atom": 28, "magnetic_order": "ferromagnetic"}, "notes_on_the_results": {"notes": ["With 2% less and more volume (steps of 0.02 in ln V), and the shape and atoms relaxed, in the same magnetic order, the pressure changes by +5.08 and −4.57 GPa, which is a bulk modulus of 241 GPa. Each 1% of volume changes a by 0.34%, b by 0.37% and c by 0.29%.", "The integral of the spin density's size, which is 0.58 μB per atom, changes by −1.63% when squeezed and by +1.62% when stretched, so d ln m/d ln V is 0.81. The net moment changes by −0.020 and +0.020 μB per formula unit.", "Its elastic constants didn't settle whether the structure is mechanically stable, and these results are for it with its symmetry kept.", "The remaining notes are on the crystal's structure and ground state.", "The crystal lies 28 meV per atom above another structure of this formula, one from Alexandria in space group I4/mmm."]}, "run_times": {"this_property": ["r²SCAN relaxation in a fixed cell, 6 runs (6 atoms, 972 k-points, spin-polarised): from 14 s (1 step) to 23 s (3 steps) on 16 vCPUs (AMD EPYC), summing to 1.9 min."]}}